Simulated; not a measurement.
{"formula": "Ni5Cu2Zn2", "space_group": "C2/m", "property": "electric field gradients and quadrupole couplings", "method": {"name": "r²SCAN", "program": "our DFT code", "known_error": "In our tests on 74 crystals, none a known magnet or with a U, 83 quadrupole couplings lay typically 10% from the measured ones, but small ones can be far off, and in four salts with nearly degenerate d orbitals Fe's Mössbauer splittings were mostly 1.6 to 3 times too large."}, "notes": ["The gradients are for atoms at rest. Vzz is the tensor's principal value of largest size. A coupling is the size of eQVzz/h, for the isotope's tabulated quadrupole moment Q (Stone, IAEA, INDC(NDS)-0833, 2021). A site's number counts its element's sites in the structure's order.", "The gradients are those of the magnetic state, whose order, uneven filling of the orbitals or slight distortion can give a site a gradient or an asymmetry that the structure's symmetry forbids. Where it makes a site's atoms differ, the largest is given. An NQR line leaves out the hyperfine field of that order, which would split it."], "caution": "Some of these results are doubtful; see the notes after them.", "structure": {"cell": {"a": 10.681, "b": 3.544, "c": 5.591, "beta": 108.71}, "sites": [["Ni", "2a", 0, 0, 0], ["Ni", "4i", 0.1117, 0, 0.6721], ["Ni", "4i", 0.3305, 0, 0.0009], ["Cu", "4i", 0.2234, 0, 0.3292], ["Zn", "4i", 0.4454, 0, 0.6737]], "relaxed_in": "r²SCAN", "starting_structure": "a calculated one from the Alexandria database"}, "values": {"sites": {"Ni1": {"Vzz_1e21_V_per_m2": -1.41, "asymmetry": 0.39, "isotope": "61Ni", "quadrupole_coupling_size_MHz": 5.51, "highest_NQR_line_MHz": 2.83}, "Ni2": {"Vzz_1e21_V_per_m2": 0.58, "asymmetry": 0.48, "isotope": "61Ni", "quadrupole_coupling_size_MHz": 2.27, "highest_NQR_line_MHz": 1.18}, "Ni3": {"Vzz_1e21_V_per_m2": 1.07, "asymmetry": 0.46, "isotope": "61Ni", "quadrupole_coupling_size_MHz": 4.2, "highest_NQR_line_MHz": 2.17}, "Cu": {"Vzz_1e21_V_per_m2": 0.71, "asymmetry": 0.88, "Vzz_axis": "at 65° to its shortest bond (to Ni)", "isotope": "63Cu", "quadrupole_coupling_size_MHz": 3.78, "highest_NQR_line_MHz": 2.12}, "Zn": {"Vzz_1e21_V_per_m2": 0.97, "asymmetry": 0.87, "isotope": "67Zn", "quadrupole_coupling_size_MHz": 2.85, "highest_NQR_line_MHz": 0.769}}}, "ground_state": {"method": "r²SCAN", "program": "our DFT code", "energy_above_hull_meV_per_atom": 46, "magnetic_order": "ferromagnetic", "kind_of_order_is_decided_in_this_method": false}, "notes_on_the_results": {"notes": ["By Löwdin's projections, Cu's d orbitals hold 9.77 electrons, and dxy + dx²−y² − (dxz + dyz)/2 − dz² is 0.00, with z along the axis of Vzz. These counts move charge from anions to cations, so they compare only between sites with like neighbours, and to about 0.03 electron. A positive imbalance makes Vzz more positive, but uneven p orbitals, which aren't counted, often outweigh it.", "The gradient at Ni1, Ni2 and Ni3 is less sure than the known error says. In our repeats of gradients over 0.3 × 10²¹ V/m² that passed our other checks, our DFT code's and VASP's sizes differed by over a quarter at 17 of 48 sites of Ni and 12 of 44 of Ir, against 4% of all others.", "At Ni1, Ni2, Ni3 and Zn, a coarser mesh of k-points may change the gradient by up to a quarter, or by 0.04 × 10²¹ V/m² where it is small.", "Where the asymmetry is near 1, Vzz's sign and axis say little.", "The remaining notes are on the crystal's structure and ground state.", "The magnetic order is undecided, since the lowest states are too close to rank with confidence. DFT often gives a metal weak moments that the real one lacks, so this one's may not be real."]}, "run_times": {"this_property": ["Our DFT code, r²SCAN single point with electric field gradients, 2 runs (9 atoms, spin-polarised): 2.3 min (1,944 k-points) and 5.4 min (4,500 k-points) on 16 vCPUs (AMD EPYC).", "Our DFT code, r²SCAN single point (9 atoms, 960 k-points, spin-polarised): 83 s on 16 vCPUs (AMD EPYC).", "Together these used 2.4 vCPU-hours."]}}